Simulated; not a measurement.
{"formula": "BaMnBr6", "space_group": "C2/c", "property": "magnetic ground state among collinear orders", "method": {"name": "r²SCAN+U+rVV10 (U = 1.7 eV on Mn)", "program": "dft", "known_error": "On oxides and halides with a U in our tests, it told rightly whether a magnet has a net moment or is an antiferromagnet in 158 of 184, missed measured ordered moments by 0.3 μB on average, and gave an order to 10 of 11 that really have none. Its competing phases and elements may have used any of our builds. Put on one zero, their energies agreed within 0.13 meV per atom in nine of ten, but about one magnetic run in fifty ended in another state."}, "notes": ["The moments are spins alone, and a site's is that within a sphere whose radius is about 0.4 of its atom's shortest bond.", "A label such as Br1 counts that element's sites, in the structure's order.", "In our tests on five chlorides and bromides, the gap in r²SCAN with a U was up to 1.5 eV too narrow."], "caution": "Some of these results are doubtful; see the notes after them.", "values": {"magnetic_order": "ferromagnetic", "kind_of_order_is_decided_in_this_method": true, "net_moment_μB_per_formula_unit": 3.0, "magnetisation_T": 0.14, "site_moments_μB": {"Mn": 3.58, "Br1": -0.11, "Br2": -0.1, "Br3": -0.09}, "list_of_orders": [{"order": "parallel spins", "energy_meV_per_magnetic_atom": 0}, {"order": "spins opposed in none of the Mn–Mn pairs at 6.75 Å, half at 7.09 Å and half at 7.26 Å", "energy_meV_per_magnetic_atom": 2.9}, {"order": "spins opposed in none of the Mn–Mn pairs at 6.75 Å, all at 7.09 Å and all at 7.26 Å", "energy_meV_per_magnetic_atom": 5.8}, {"order": "spins opposed in half of the Mn–Mn pairs at 6.75 Å, half at 7.09 Å and half at 7.26 Å", "energy_meV_per_magnetic_atom": 7.1}, {"order": "spins opposed in all of the Mn–Mn pairs at 6.75 Å, half at 7.09 Å and half at 7.26 Å", "energy_meV_per_magnetic_atom": 14.6}]}, "structure": {"cell": {"a": 9.97, "b": 9.1, "c": 10.874, "beta": 91.75}, "sites": [["Ba", "4e", 0, 0.5294, 0.25], ["Mn", "4c", 0.25, 0.25, 0], ["Br", "8f", 0.0163, 0.1885, 0.9397], ["Br", "8f", 0.1939, 0.4835, 0.5034], ["Br", "8f", 0.1967, 0.2238, 0.2214]], "relaxed_in": "r²SCAN+U+rVV10 (U = 1.7 eV on Mn)", "starting_structure": "a guess, made by putting other elements into another crystal's structure, and relaxing or resizing it with learned potentials"}, "ground_state": {"method": "r²SCAN+U+rVV10", "program": "dft", "energy_above_hull_meV_per_atom": 80}, "notes_on_the_results": {"notes": ["By their coarse meshes of k-points, the list's energies can be several meV off.", "This is the lowest state found from nine collinear starts. The list's distances and energies, per Mn, are from rougher runs with fewer k-points, on the structure relaxed from parallel spins. With the full k-points, and relaxed only where that promised a gain, the best other state of short period (spins opposed in none of the pairs at 6.75 Å, all at 7.09 Å and all at 7.26 Å) lies 5.7 meV per Mn higher. An order that turns over less often, as with two layers up and two down, or unevenly, as with one spin in four, lies closer to parallel spins, at +3.0 meV per Mn with the full k-points, but isn't counted as the best other state. The list leaves out further states, from +9.8 up.", "The electrons with a U may settle in several states, and this is the lowest that a search found in this cell."]}}